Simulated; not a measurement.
{"property": "the formation energy and dipole of a step, from a vicinal face", "crystal": "fcc Cu", "terrace": "(100)", "step": "the step along [011]", "vicinal_face": "(7 -1 1)", "PBEsol_sizes_ang": {"terraces' width": 8.83, "step's period": 2.52, "step's height": 1.78}, "series": ["The step along [011] on Cu(100), by the terraces' width", "The step along [011] between (100) terraces, on the (7 -1 1) faces of fcc crystals, by the crystal"], "method": "Plane-wave PAW DFT in VASP 6.6.1, in r²SCAN+rVV10, PBEsol, RPBE and LDA, with the dataset Cu (made for PBE), a cutoff of 400 eV and 0.3 eV of first-order Methfessel–Paxton smearing, from which the energies are extrapolated to none. In rVV10, b is 11.95. PBEsol relaxed the atoms, keeping their symmetry, until no force passed 0.009 eV/Å, with rough real-space projectors and 39 k-points in the whole zone. Each method's energy is a single point on that structure, stretched to the method's own bulk lattice, on 180 k-points in PBEsol and as dense a mesh in the others. Each slab's energy includes a small correction for the truncation of its Ewald sum. The runs have no spin. There is no spin–orbit, zero-point or thermal term. No reconstruction was tried, though some real faces and edges have one.", "definitions": "A vicinal face is a regular staircase of terraces and steps, each one layer high. The step's energy is the face's energy less that of its terraces, for each period or length of step, so it includes the steps' interaction at this spacing. The terraces' part is read from a straight line through the energies of relaxed flat slabs of 4 to 15 layers, whose single points have 1936 k-points, at as many Cu atoms for the area projected on the terrace. That fit, and the mean that gives the terrace's work function, weight the thicker slabs more. The dipole is the fall in the work function from the flat terrace's, times the face's area for each period of step and the vacuum's permittivity, and is positive with its positive end outward. Each slab was cut from the bulk crystal with a centre of inversion, so that its two faces are alike, and no atom is held. Lengths are in Å, and atoms are listed from the outermost in. Neighbours are those within 3.03 Å as cut. An atom's move and the mean change in its distances to them are from the slab as cut. Its d centre is the mean energy of its filled d states, relative to the Fermi level.", "known_errors": "This method missed our check against 13 measured step energies, some of which are free energies at high temperature. r²SCAN+rVV10's median error was 17% (PBEsol 11%, LDA 14%, RPBE 41%), within our mark of 20%, but only 61% of clearly different pairs came in the right order, where we asked for 80%. Its eight values on Cu, Ag, Pt and Pb were all within 20%, and two on TiN(100) within 31%. On Nb(110) it was five times the measured value, whose surface probably held oxygen. Its dipoles were 28% under the measured one on Cu(111), and 76% under on Pt(111). In PBEsol tests, steps' energies on Cu(111), Cu(100), Ru(0001), Mo(110) and Ir(111) stayed within ±1.5% in slabs 16 to 24 Å thick. Al's were up to 17% higher at 18 Å than at 24 Å with a denser k-mesh and wider smearing, and their dipoles were up to 3.5 times as large, or of the other sign. From 24 to 36 Å, four of Al's then stayed within ±3%, though their dipoles still moved by 10 to 28%. One on Ir(110) varied by ±9% from 18 to 30 Å, one on Pb(100) by ±10% from 18 to 24 Å, and one on Pb(111) by ±13% from 18 to 36 Å. On wide terraces of Cu and Ag, a k-mesh 1.7 times as dense each way moved them by 1 to 3%. Relaxing in each method moved those on Cu, Ru, Mo and TiN(100) by at most 0.5%. None of 13 steps found a lower structure when shaken in a cell twice as long.", "step_energy_meV_per_period": {"r²SCAN+rVV10": 179, "PBEsol": 167, "RPBE": 126, "LDA": 176}, "step_energy_meV_per_ang": {"r²SCAN+rVV10": 71.0, "PBEsol": 66.0, "RPBE": 48.6, "LDA": 70.5}, "agreement": "The methods agree on its sign, and their range is 33% of their mean.", "changes_in_PBEsol's_energy_per_period_in_numerical_checks": {"a slab about 13 Å thick in place of 18": "+5 meV (3%)", "a k-mesh about 1.25 times as coarse each way": "+9 meV (5%)", "the two flat slabs of the nearest thicknesses in place of the line through all": "+1 meV (1%)"}, "vicinal_face's_surface_energy_J_per_m2": {"r²SCAN+rVV10": 2.08, "PBEsol": 1.871, "RPBE": 1.284, "LDA": 2.058}, "vicinal_face's_work_function_eV": {"r²SCAN+rVV10": 4.54, "PBEsol": 4.57, "RPBE": 4.26, "LDA": 4.83}, "step_dipole_debye_per_period": {"r²SCAN+rVV10": 0.043, "PBEsol": 0.041, "RPBE": 0.035, "LDA": 0.039}, "change_in_PBEsol's_dipole_on_the_thinner_slab": "-0.013 debye (32%)", "in_PBEsol": {"missing_neighbours_per_period_beyond_the_terraces'": 1.0, "estimate_from_the_terrace's_energy_and_square_roots_of_neighbour_counts_meV_per_period": 186, "fall_in_the_step's_energy_by_relaxation_meV_per_period": 35, "slab": {"face": "(7 -1 1)", "atoms": {"Cu": 35}, "thickness_in_the_terrace's_layers": 10.0, "cell_ang": [[2.524, 0.0, 0.0], [1.262, 9.013, 0.0], [0.0, 0.0, 29.0]], "upper_face's_atoms_that_lack_neighbours": ["Cu at 2.52 5.97 22.87; 7 neighbours; moved by +0.00 -0.04 -0.13; bonds -1.9%; d centre -2.42 eV", "Cu at 2.52 3.53 22.44; 8 neighbours; moved by +0.00 -0.01 -0.06; bonds -1.0%; d centre -2.46 eV", "Cu at 2.52 1.08 21.97; 8 neighbours; moved by +0.00 +0.02 -0.03; bonds -1.0%; d centre -2.45 eV", "Cu at 1.26 7.64 21.56; 10 neighbours; moved by +0.00 +0.04 +0.06; bonds -0.1%; d centre -2.67 eV"]}}, "terrace's_surface_energy_J_per_m2": {"r²SCAN+rVV10": 1.994, "PBEsol": 1.789, "RPBE": 1.225, "LDA": 1.971}, "terrace's_work_function_eV": {"r²SCAN+rVV10": 4.61, "PBEsol": 4.64, "RPBE": 4.31, "LDA": 4.9}, "bulk_lattices_ang": {"r²SCAN+rVV10": {"a": 3.571}, "PBEsol": {"a": 3.57}, "RPBE": {"a": 3.677}, "LDA": {"a": 3.528}}, "doubts": ["Some of these results are doubtful; see the notes after them."], "notes_on_the_results": {"doubts": ["The thinner slab moves PBEsol's dipole of 0.041 debye by 0.013, so the dipoles are only rough."]}, "run_times": ["r²SCAN+rVV10 fit of a bulk lattice, in VASP (1 atoms): 269 s on 16 vCPUs (AMD EPYC).", "PBEsol fit of a bulk lattice, in VASP (1 atoms): 50 s on 16 vCPUs (AMD EPYC).", "RPBE fit of a bulk lattice, in VASP (1 atoms): 55 s on 16 vCPUs (AMD EPYC).", "LDA fit of a bulk lattice, in VASP (1 atoms): 34 s on 16 vCPUs (AMD EPYC).", "PBEsol relaxation of a slab, in VASP (35 atoms): 469 s on 32 vCPUs (AMD EPYC).", "r²SCAN+rVV10 single point of a slab, in VASP (35 atoms): 1,818 s on 32 vCPUs (AMD EPYC).", "PBEsol relaxation of a slab, in VASP, 13 runs (4 to 25 atoms): 52 to 843 s each on 16 vCPUs (AMD EPYC).", "r²SCAN+rVV10 single point of a slab, in VASP, 13 runs (4 to 15 atoms): 203 to 3,147 s each on 16 vCPUs (AMD EPYC).", "PBEsol single point of a slab, in VASP, 2 runs (35 atoms): 604 to 784 s each on 32 vCPUs (AMD EPYC).", "PBEsol single point of a slab, in VASP, 13 runs (4 to 25 atoms): 69 to 1,084 s each on 16 vCPUs (AMD EPYC).", "RPBE single point of a slab, in VASP (35 atoms): 772 s on 32 vCPUs (AMD EPYC).", "RPBE single point of a slab, in VASP, 12 runs (4 to 15 atoms): 66 to 884 s each on 16 vCPUs (AMD EPYC).", "LDA single point of a slab, in VASP (35 atoms): 760 s on 32 vCPUs (AMD EPYC).", "LDA single point of a slab, in VASP, 12 runs (4 to 15 atoms): 57 to 1,353 s each on 16 vCPUs (AMD EPYC)."]}